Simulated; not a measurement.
{"formula": "AsN", "space_group": "C2/m", "property": "Bader charges", "method": {"name": "r²SCAN+rVV10, with Bader's analysis of the density", "program": "our DFT code", "known_error": "In our tests on over 100 crystals, our DFT code's and VASP's mean charges of an element differed by 0.01 e in the median, and by about 0.3 e at most, in perchlorates, where our DFT code's match a calculation with all the electrons."}, "notes": ["A Bader charge is not an oxidation state: in a salt it's usually smaller, and in an alloy it also counts how the atoms share the space.", "Our own script averages the atoms' charges, and gives any maximum of the density on a bond between two like atoms of a non-metal or metalloid to those atoms.", "The remaining notes are on the crystal's structure and ground state.", "The gap in r²SCAN+rVV10 is typically 20 to 30% too narrow, by our tests."], "values": {"mean_charges_e": {"As": 0.02, "N": -0.02}, "mean_basin_volumes_Å3": {"As": 28.1, "N": 18.7}}, "structure": {"cell": {"a": 6.192, "b": 3.566, "c": 8.64, "beta": 98.53}, "sites": [["As", "4i", 0.15, 0, 0.4199], ["N", "4i", 0.4529, 0, 0.0488]], "relaxed_in": "r²SCAN+rVV10", "starting_structure": "a calculated one from the Alexandria database"}, "ground_state": {"method": "r²SCAN+rVV10", "program": "our DFT code", "energy_above_hull_meV_per_atom": 24, "magnetic_order": "none"}, "run_times": {"this_property": ["Our DFT code, r²SCAN+rVV10 single point with Bader charges (4 atoms, 432 k-points): 9 s on 4 vCPUs (AMD EPYC)."]}}